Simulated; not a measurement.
{"formula": "Rb3Ta2AsS11", "space_group": "Cc", "property": "relaxed structure and ground state", "method": {"name": "optB88-vdW", "program": "VASP 6.6.1", "in_general": "The crystal is relaxed with density functional theory in VASP, a plane-wave PAW code, using optB88-vdW, a nonlocal van der Waals functional, with spin. DFT starts from a learned potential's guess (PET-MAD or PET-OMat) where that lies near the starting structure, and from the starting structure too where the guess goes far. A few collinear magnetic orders are tried wherever a moment survives, and the relaxation keeps the starting symmetry unless such an order lowers it. All this is at 0 K, for perfectly ordered crystals, without zero-point energy, spin–orbit coupling or a Hubbard U. VASP gives the energies, forces and stresses, and our own optimiser moves the atoms and the cell, with the stress corrected for the finite cutoff."}, "values": {"volume_Å3_per_atom": 26.18, "density_g_per_cm3": 3.9, "formation_energy_eV_per_atom": -0.952, "band_gap_eV": 1.78, "least_direct_gap_eV": 1.85, "magnetic_order": "none"}, "structure": {"cell": {"a": 14.584, "b": 12.839, "c": 9.636, "beta": 99.36}, "sites": [["Rb", "4a", 0, 0.0669, 0], ["Rb", "4a", 0.1198, 0.4175, 0.7569], ["Rb", "4a", 0.2473, 0.0767, 0.6683], ["Ta", "4a", 0.2001, 0.2308, 0.2767], ["Ta", "4a", 0.3855, 0.2929, 0.09], ["As", "4a", 0.4658, 0.1559, 0.8263], ["S", "4a", 0.0325, 0.1677, 0.6794], ["S", "4a", 0.0961, 0.306, 0.0735], ["S", "4a", 0.1187, 0.3443, 0.4285], ["S", "4a", 0.132, 0.0831, 0.3305], ["S", "4a", 0.2032, 0.208, 0.0202], ["S", "4a", 0.2995, 0.4577, 0.0345], ["S", "4a", 0.3061, 0.4061, 0.2424], ["S", "4a", 0.3317, 0.2511, 0.4741], ["S", "4a", 0.3662, 0.1665, 0.3015], ["S", "4a", 0.3997, 0.3156, 0.8362], ["S", "4a", 0.4003, 0.1025, 0.0188]], "relaxed_in": "optB88-vdW", "starting_structure": "a measured one from the Crystallography Open Database", "before_relaxation": {"space_group": "Cc", "cell": {"a": 14.44, "b": 12.801, "c": 9.569, "beta": 99.29}, "sites": [["Rb", "4a", 0, 0.0663, 0], ["Rb", "4a", 0.1193, 0.4194, 0.7569], ["Rb", "4a", 0.2507, 0.0773, 0.6703], ["Ta", "4a", 0.2014, 0.2295, 0.277], ["Ta", "4a", 0.3872, 0.2915, 0.0916], ["As", "4a", 0.4683, 0.1561, 0.8298], ["S", "4a", 0.0332, 0.1669, 0.6801], ["S", "4a", 0.0978, 0.3037, 0.073], ["S", "4a", 0.1197, 0.3425, 0.4296], ["S", "4a", 0.1335, 0.0831, 0.33], ["S", "4a", 0.2045, 0.2077, 0.0213], ["S", "4a", 0.3, 0.4543, 0.0349], ["S", "4a", 0.306, 0.4042, 0.241], ["S", "4a", 0.3334, 0.2501, 0.4741], ["S", "4a", 0.3675, 0.1667, 0.303], ["S", "4a", 0.4019, 0.3134, 0.838], ["S", "4a", 0.4046, 0.1026, 0.0206]]}}, "measured": ["Measured at 100 K: a = 14.440 Å, b = 12.801 Å, c = 9.569 Å and β = 99.29° (Bera et al., Journal of the American Chemical Society, 2008; COD 4101694). The relaxed volume is 2.0% larger. In the measured cell, the relaxed fractional coordinates put every atom within 0.05 Å of its measured place."], "notes_on_the_results": {"notes": ["Relaxed Rb₃Ta₂AsS₁₁: space group Cc, 34 atoms in the primitive cell, 26.18 Å³ per atom, 3.90 g/cm³", "Neighbours: Rb1 has 11 S at 3.31 to 4.06 Å and 1 Ta at 4.05 Å [1 more S at 4.24 Å]. Rb2 has 11 S at 3.30 to 3.98 Å and 1 As at 3.92 Å [1 more S at 4.24 Å]. Rb3 has 10 S at 3.21 to 3.97 Å and 1 As at 3.45 Å [2 more S at 4.34 to 4.39 Å]. Ta1 has 7 S at 2.24 to 2.78 Å [distorted TaS₇ pentagonal bipyramid]. Ta2 has 7 S at 2.23 to 2.85 Å [distorted TaS₇ pentagonal bipyramid]. As has 3 S (1 at 2.27, 1 at 2.29 and 1 at 2.32 Å) and 2 Rb at 3.45 and 3.92 Å. S1 and S4 have 1 Ta at 2.23 to 2.24 Å and 4 Rb at 3.21 to 3.49 Å. S2 has 1 S at 2.13 Å, 1 Ta at 2.47 Å (S–S–Ta 65°) and 3 Rb (1 at 3.40, 1 at 3.44 and 1 at 3.96 Å). S3 has 1 As at 2.29 Å, 1 Ta at 2.50 Å (As–S–Ta 106°) and 2 Rb at 3.30 and 3.48 Å. S5 has 1 S at 2.13 Å, 2 Ta at 2.50 and 2.85 Å and 4 Rb at 3.45 to 3.94 Å. S6 and S8 have 1 S at 2.10 to 2.11 Å, 1 Ta at 2.47 to 2.49 Å (S–S–Ta 65 to 66°) and 2 Rb at 3.28 to 3.47 Å. S7 and S9 have 1 S at 2.10 to 2.11 Å, 2 Ta at 2.48 to 2.78 Å and 2 Rb at 3.46 to 3.94 Å. S10 and S11 have 1 As at 2.27 to 2.32 Å, 1 Ta at 2.50 to 2.56 Å (As–S–Ta 90 to 92°) and 3 Rb at 3.63 to 4.06 Å. The shortest Ta–Ta distance is 3.57 Å.", "Formation energy: −0.952 eV per atom, from bcc Rb (space group Im-3m), bcc Ta (space group Im-3m), grey As (space group R-3m) and orthorhombic S₈ (space group Fddd).", "Magnetism: no moments survive from a start with parallel spins.", "Band gap (optB88-vdW): 1.78 eV, indirect, from Γ to a point near k = (0.86, 0, −0.58). The least direct gap is 1.85 eV, at a point near k = (0.72, 0.09, 0.41). Here k is in the reciprocal axes of the conventional cell."]}, "run_times": {"this_calculation": ["The learned potential PET-MAD, first guess at the structure, which DFT may not use (34 atoms): 19 s on 4 vCPUs (AMD EPYC).", "VASP, optB88-vdW single point, 2 runs (34 atoms): 4.1 min (24 k-points) and 32 min (9 k-points, spin-polarised, light settings) on 32 vCPUs (AMD EPYC).", "The learned potential PET-OMat, finite-difference Hessian to precondition DFT's relaxation (34 atoms): 20 s on 4 vCPUs (AMD EPYC).", "VASP, optB88-vdW relaxation (34 atoms, 9 k-points, 6 steps): 21 min on 32 vCPUs (AMD EPYC).", "VASP, optB88-vdW single point with band energies (34 atoms, 12 k-points, bands at 119 k-points): 20 min on 32 vCPUs (AMD EPYC).", "Together these used 41 vCPU-hours."]}}